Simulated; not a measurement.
{"formula": "CrPd2Au6", "space_group": "C2/m", "property": "orbital make-up of the electronic states", "method": {"name": "r²SCAN, with Löwdin's projections of the states", "program": "our DFT code", "known_error": "In our tests on 61 crystals, our DFT code and VASP agreed within 0.05 eV on a centre and 1 point on a share nine times in ten, but another choice of orbitals often changes a share by 10 to 60% of itself, and typically moves a centre by 0.1 eV, or by 0.3 for an early metal's d and 0.7 for a metal's p."}, "notes": ["Our DFT code projects the states on free atoms' orbitals, made orthogonal by Löwdin's method, and our own script averages over energy, so counts and shares are approximate.", "A shell's centre is the mean energy of the middle 80% of its filled states, over all its element's atoms, and its marks are the means around their 10% and 90% points. Its count includes its share of the bonds, so a formally empty shell has one too.", "Energies are from the Fermi level, and states are counted down to −12 eV, or −17 for Cr 3d. A shell may have gaps between its marks, so its centre is a mean and needn't be a level. Weight in a distant band can pull a mark far out, and the centre too.", "Densities of states are of both spins, and are converged to about 5%, except beside narrow peaks and in dips. Those at the Fermi level are averaged over about 0.1 eV, so beside a steep edge they take in its tail.", "The rest of the states lies in shells that aren't named, such as most elements' outer s, or in no orbital, as between the atoms. Most metals' empty p shells aren't projected on, so their neighbours' counts and shares take in part of that weight.", "These states are calculated without spin–orbit coupling, which would split Au 5d.", "The remaining notes are on the crystal's structure and ground state.", "A non-collinear magnetic order, of which none was calculated, may be lower.", "r²SCAN can give a metal moments that are too large, or that the real one lacks, and can choose the wrong order."], "values": {"filled_shells": {"Cr 3d": {"electrons_per_atom": 4.9, "centre_eV": -1.44, "lower_mark_eV": -4.5, "upper_mark_eV": -0.4}, "Pd 4d": {"electrons_per_atom": 9.5, "centre_eV": -2.32, "lower_mark_eV": -5.0, "upper_mark_eV": -1.0}, "Au 5d": {"electrons_per_atom": 9.7, "centre_eV": -4.32, "lower_mark_eV": -6.1, "upper_mark_eV": -2.0}}, "states_at_the_fermi_level_per_eV_per_atom": 0.34, "mean_states_per_eV_per_atom_in_ranges_from_the_fermi_level": {"−1.5 to 0 eV": 0.95, "−0.3 to 0 eV": 0.4, "0 to 0.3 eV": 0.31, "0 to 1.5 eV": 0.3}, "shares_at_the_fermi_level_percent": {"Cr 3d": 26, "Pd 4d": 21, "Au 5d": 15, "the rest": 38}, "states_at_the_fermi_level_per_eV_per_atom_of_its_element": {"Cr 3d": 0.79, "Pd 4d": 0.33, "Au 5d": 0.079}}, "structure": {"cell": {"a": 9.018, "b": 4.068, "c": 8.579, "beta": 108.02}, "sites": [["Cr", "2a", 0, 0, 0], ["Pd", "4i", 0.3368, 0, 0.7815], ["Au", "4i", 0.002, 0, 0.674], ["Au", "4i", 0.332, 0, 0.1071], ["Au", "4i", 0.3328, 0, 0.4448]], "relaxed_in": "r²SCAN", "starting_structure": "a calculated one from the Alexandria database"}, "ground_state": {"method": "r²SCAN", "program": "our DFT code", "energy_above_hull_meV_per_atom": 0, "magnetic_order": "antiferromagnetic"}, "notes_on_the_results": {"notes": ["Within 1.5 eV of the Fermi level the density of states, per eV and atom and averaged over about 0.1 eV, is highest (2.02) at the lower end of that range. Within 1.5 eV of the Fermi level it is lowest (0.29) at +0.85 eV."]}, "run_times": {"this_property": ["Our DFT code, r²SCAN single point with density of states (18 atoms, 180 k-points, 1,024-point k-mesh for the density of states, spin-polarised): 2.5 min on 16 vCPUs (AMD EPYC)."]}}